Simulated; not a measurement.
{"material": "amorphous SiO₂/largely crystalline HfO₂ with an oxide layer of 75% Nb and 25% Zr", "family": "dipole layers between amorphous silica and largely crystalline hafnia", "design": {"dopant": "Nb", "codopant": "Zr", "share": 25}, "added_cations_1e14_per_cm2": {"Nb": 5.44, "Zr": 1.81}, "method": "Learned potentials made this structure. NEP89 quenched the two films, and PET-MAD relaxed them, and then, with every mass set to 25 u, melted the middle of the stack at 5000 K, held it at 3200 K for 4.5 ps, cooled it to 1400 K in 9 ps and then to 100 K, and relaxed it. r²SCAN at 500 eV (PAW, Γ point, dipole correction) then relaxed it for up to 12 steps, towards 0.12 eV/Å. Atoms tagged 0 stayed where the potentials put them, and those tagged 2 moved as one body. The undoped stacks' and crystalline oxides' values were calculated beforehand in the DFT code, with the same PAW files. A threshold shift is the vacuum step of a blank, which is the same stack with a layer of HfO₂, less this stack's.", "check_against_measurements": "This method missed its check: for six elements, differences between mean shifts were 0.32 V off, where 0.25 was allowed and predicting no change gives 0.44. That supports a large change's direction, and not its size. The other quantities are unchecked. No measured shift was compared for Nb. No measured shift was compared for Zr.", "limits": "There is no silicon channel, gate metal or fixed charge, and the layer was put at the interface by hand. The potentials have no explicit long-range electrostatics. PET-MAD's energies favour large dipoles more than r²SCAN's do, so it probably exaggerates differences between layers. The slab's free faces can set its gap. The melt's height is fixed by an assumed volume for each oxide, which the added thickness mostly repeats.", "note": "This is one small glass. Its step scatters from glass to glass by 0.6 to 1.2 V, depending on the layer, so only the mean of many is a prediction. A state's shares are as the DFT code divides it among the atoms, and another division would give other shares.", "zero_of_the_shifts": "The blank only adds HfO₂ to HfO₂, which should shift nothing, yet its vacuum step lies 0.26 ± 0.05 V from that of the stack with no layer, for an unknown cause. So the zero of these shifts is unsure by about that much, and those from the blank were mostly more negative than the measured ones. This layer's mean shift is negative from the blank and positive from the stack with no layer, so the calculation doesn't show which way it moves a threshold.", "threshold_shift_of_all_cells_V": {"mean": -0.156, "standard_error": 0.06, "cells": 126, "mean_from_the_stack_with_no_layer": 0.112}, "r2SCAN": {"vacuum_step_hafnia_less_silica_eV": -2.017, "slab_gap_eV": 2.898, "highest_filled_state_shares": {"Si": 0.01, "O": 0.95, "Hf": 0.03, "Nb": 0.0, "Zr": 0.01}, "lowest_empty_state_shares": {"Si": 0.0, "O": 0.33, "Hf": 0.08, "Nb": 0.58, "Zr": 0.0}, "threshold_shift_V": 0.624, "largest_force_left_eV_per_angstrom": 0.055, "dopants": {"Nb": {"effective_coordination_number": 4.59, "oxygen_bond_angstrom": 1.923, "share_of_its_oxygens_on_Si": 0.11, "share_of_its_oxygens_on_Hf": 0.68}, "Zr": {"effective_coordination_number": 4.61, "oxygen_bond_angstrom": 2.012, "share_of_its_oxygens_on_Si": 0.11, "share_of_its_oxygens_on_Hf": 0.56}}, "Si_O_Si_bridges": 45, "oxygens_on_one_Si": 6, "O_O_bonds": 0}, "structure_from_the_learned_potentials": {"cell_angstrom": [10.5, 10.5, 30.0], "elements": "Si O O O O O O O O O Si Si O Si O O O O O Si O O Si Si Si O O Si O O O O O Si Si Si Si O O O Si O Si O O Si O Si O O O O O O O Si Si O O Si O Si Si O O Si O O O O O Si Hf Hf O Hf Hf O O O Hf O Hf O O O O O O O O O O O Hf Hf O O O O O O O O O O O Hf O O O Hf O Hf Hf O Hf O O Hf O Hf Hf O O Hf O O Hf O O Hf Hf O Hf O O O Hf O Hf O O Hf O Nb Nb O O O Nb O O O O O O O O O O Zr O O Zr Nb O Nb O O Nb", "tags": "010010000000111110100001100110100011110101010110101010110010011000011110111212122212222222211122112221121221121212111212122211122111212111121221111111111111111111111111111", "positions_angstrom": [[1.001, 0.464, 6.446], [0.774, 9.059, 10.024], [0.733, 9.462, 5.819], [10.414, 1.648, 6.104], [2.068, 10.115, 12.045], [9.079, 9.995, 8.783], [3.467, 5.588, 7.658], [7.79, 6.24, 5.458], [2.524, 7.428, 5.832], [0.857, 7.606, 7.77], [3.625, 1.691, 6.909], [9.263, 5.832, 6.04], [9.426, 2.76, 11.895], [3.673, 9.631, 11.856], [7.415, 4.215, 12.479], [9.852, 5.325, 12.239], [8.558, 7.123, 10.934], [1.061, 4.887, 8.007], [9.028, 8.628, 15.278], [0.24, 6.236, 8.4], [2.949, 3.075, 7.396], [9.174, 3.035, 8.137], [0.988, 7.881, 6.168], [10.031, 6.672, 11.352], [3.923, 3.25, 10.745], [4.939, 6.402, 5.509], [7.831, 2.153, 6.079], [10.256, 1.401, 11.982], [3.079, 8.111, 11.412], [4.55, 7.909, 7.59], [4.756, 2.154, 9.934], [6.599, 3.22, 8.137], [0.977, 0.293, 8.051], [2.572, 4.368, 8.27], [8.822, 4.214, 11.661], [0.09, 10.342, 9.323], [2.272, 2.601, 13.231], [7.273, 9.18, 10.664], [10.41, 6.859, 5.448], [6.419, 7.173, 12.44], [3.802, 6.824, 6.624], [7.24, 2.584, 10.45], [9.294, 2.764, 6.514], [8.579, 4.557, 10.054], [5.089, 1.95, 6.242], [7.012, 7.61, 11.042], [2.938, 4.132, 9.82], [7.906, 3.385, 9.114], [0.89, 1.826, 13.036], [3.947, 0.714, 8.143], [5.913, 1.926, 12.779], [9.305, 6.053, 7.664], [0.066, 1.014, 10.442], [6.349, 5.993, 7.619], [3.06, 2.467, 11.845], [6.405, 3.093, 11.803], [7.565, 9.588, 9.113], [6.233, 4.165, 5.683], [0.47, 7.72, 12.183], [6.339, 5.727, 6.013], [6.504, 0.295, 8.888], [4.974, 0.656, 9.385], [1.532, 8.692, 11.41], [2.498, 0.951, 5.998], [7.126, 8.416, 8.094], [6.422, 2.822, 6.55], [9.533, 4.225, 5.788], [0.329, 6.341, 9.989], [5.936, 7.077, 9.916], [5.112, 4.09, 11.461], [4.443, 10.144, 10.518], [5.906, 7.376, 8.325], [3.66, 0.598, 18.138], [8.904, 2.747, 20.363], [5.791, 5.037, 15.397], [8.861, 7.023, 24.124], [7.067, 0.196, 19.208], [1.858, 8.277, 22.539], [9.115, 6.736, 18.765], [1.861, 0.303, 22.734], [3.61, 9.689, 23.023], [5.36, 8.277, 22.541], [4.953, 3.712, 16.64], [0.113, 5.873, 24.547], [3.61, 3.066, 24.494], [8.86, 5.551, 22.738], [0.11, 8.313, 24.496], [5.359, 3.027, 22.538], [7.106, 3.065, 24.493], [7.11, 8.316, 24.499], [3.612, 0.626, 24.548], [3.605, 7.808, 17.179], [0.125, 6.811, 20.844], [7.042, 9.475, 20.929], [3.61, 4.438, 23.023], [0.11, 9.688, 23.026], [2.171, 9.506, 18.857], [4.724, 10.387, 16.392], [0.111, 3.065, 24.492], [7.109, 0.626, 24.552], [1.861, 3.028, 22.538], [5.282, 9.3, 18.958], [3.644, 9.345, 20.996], [3.611, 5.876, 24.55], [7.086, 1.746, 20.619], [8.859, 8.278, 22.541], [5.362, 0.302, 22.734], [0.037, 0.09, 19.052], [5.743, 4.166, 18.513], [5.359, 5.552, 22.734], [1.267, 1.25, 17.912], [7.11, 9.688, 23.028], [8.972, 4.296, 18.955], [1.862, 7.023, 24.121], [7.258, 5.492, 19.006], [3.39, 1.684, 19.91], [5.352, 2.915, 20.265], [8.859, 0.301, 22.738], [1.387, 6.929, 18.727], [5.361, 1.773, 24.121], [8.828, 1.278, 18.858], [8.86, 1.774, 24.123], [5.36, 7.023, 24.124], [7.109, 5.876, 24.548], [2.13, 9.94, 16.149], [5.329, 0.852, 14.42], [3.673, 4.036, 20.906], [0.111, 0.626, 24.548], [1.861, 1.775, 24.121], [6.937, 6.984, 20.368], [0.195, 9.373, 20.777], [1.954, 8.108, 20.361], [7.109, 4.439, 23.023], [0.069, 4.226, 20.935], [0.111, 4.439, 23.022], [5.504, 1.441, 18.684], [7.044, 4.268, 20.778], [6.907, 6.994, 17.576], [8.845, 7.946, 20.54], [1.863, 5.553, 22.731], [8.598, 8.268, 17.253], [3.606, 8.316, 24.493], [8.859, 3.027, 22.539], [1.94, 2.97, 20.39], [10.26, 0.889, 15.5], [2.202, 5.418, 15.041], [1.816, 8.358, 16.976], [7.291, 0.303, 14.59], [3.465, 6.398, 14.111], [5.907, 7.948, 15.045], [9.037, 10.341, 14.552], [3.264, 4.834, 16.35], [3.854, 6.988, 20.202], [4.495, 9.927, 13.179], [2.042, 4.178, 13.562], [1.051, 3.424, 15.869], [1.196, 6.885, 15.801], [1.472, 4.233, 18.881], [5.749, 2.339, 15.621], [2.975, 1.812, 14.488], [7.246, 9.701, 17.253], [5.484, 6.394, 14.018], [9.509, 0.142, 12.723], [8.736, 9.298, 19.128], [5.45, 8.563, 16.824], [5.17, 8.192, 20.513], [0.254, 1.694, 20.433], [1.555, 1.746, 16.064], [3.355, 2.22, 17.022], [10.498, 9.043, 17.525], [0.185, 5.499, 19.37]]}, "structure_after_r2SCAN": {"cell_angstrom": [10.5, 10.5, 30.0], "elements": "Si O O O O O O O O O Si Si O Si O O O O O Si O O Si Si Si O O Si O O O O O Si Si Si Si O O O Si O Si O O Si O Si O O O O O O O Si Si O O Si O Si Si O O Si O O O O O Si Hf Hf O Hf Hf O O O Hf O Hf O O O O O O O O O O O Hf Hf O O O O O O O O O O O Hf O O O Hf O Hf Hf O Hf O O Hf O Hf Hf O O Hf O O Hf O O Hf Hf O Hf O O O Hf O Hf O O Hf O Nb Nb O O O Nb O O O O O O O O O O Zr O O Zr Nb O Nb O O Nb", "tags": "010010000000111110100001100110100011110101010110101010110010011000011110111212122212222222211122112221121221121212111212122211122111212111121221111111111111111111111111111", "positions_angstrom": [[1.001, 0.464, 6.446], [0.782, 9.078, 10.031], [0.733, 9.462, 5.819], [10.414, 1.648, 6.104], [2.083, 10.123, 12.074], [9.079, 9.995, 8.783], [3.467, 5.588, 7.658], [7.79, 6.24, 5.458], [2.524, 7.428, 5.832], [0.857, 7.606, 7.77], [3.625, 1.691, 6.909], [9.263, 5.832, 6.04], [9.493, 2.825, 11.844], [3.689, 9.644, 11.856], [7.43, 4.179, 12.487], [9.796, 5.4, 12.233], [8.639, 7.2, 10.775], [1.061, 4.887, 8.007], [9.248, 8.677, 15.172], [0.24, 6.236, 8.4], [2.949, 3.075, 7.396], [9.174, 3.035, 8.137], [0.988, 7.881, 6.168], [10.06, 6.709, 11.314], [3.97, 3.258, 10.696], [4.939, 6.402, 5.509], [7.831, 2.153, 6.079], [10.316, 1.466, 11.938], [3.1, 8.134, 11.384], [4.55, 7.909, 7.59], [4.81, 2.193, 9.863], [6.599, 3.22, 8.137], [0.977, 0.293, 8.051], [2.572, 4.368, 8.27], [8.82, 4.252, 11.641], [0.09, 10.346, 9.315], [2.363, 2.633, 13.152], [7.263, 9.202, 10.667], [10.41, 6.859, 5.448], [6.613, 7.119, 12.408], [3.802, 6.824, 6.624], [7.29, 2.556, 10.439], [9.294, 2.764, 6.514], [8.528, 4.594, 10.043], [5.089, 1.95, 6.242], [7.08, 7.613, 10.984], [2.948, 4.142, 9.82], [7.906, 3.385, 9.114], [0.954, 1.905, 12.983], [3.947, 0.714, 8.143], [5.946, 1.884, 12.698], [9.305, 6.053, 7.664], [0.099, 1.046, 10.408], [6.349, 5.993, 7.619], [3.14, 2.414, 11.779], [6.434, 3.076, 11.764], [7.565, 9.588, 9.113], [6.233, 4.165, 5.683], [0.492, 7.739, 12.173], [6.339, 5.727, 6.013], [6.504, 0.295, 8.888], [4.983, 0.67, 9.372], [1.556, 8.712, 11.405], [2.498, 0.951, 5.998], [7.126, 8.416, 8.094], [6.422, 2.822, 6.55], [9.533, 4.225, 5.788], [0.388, 6.317, 9.99], [5.951, 7.079, 9.919], [5.153, 4.087, 11.436], [4.446, 10.197, 10.533], [5.906, 7.376, 8.325], [3.871, 0.664, 18.008], [9.172, 2.811, 20.245], [6.019, 5.099, 15.417], [9.156, 7.073, 24.008], [7.328, 0.256, 19.091], [2.153, 8.328, 22.424], [9.4, 6.789, 18.661], [2.156, 0.353, 22.618], [3.905, 9.74, 22.908], [5.655, 8.328, 22.426], [5.148, 3.74, 16.573], [0.409, 5.924, 24.432], [3.905, 3.117, 24.379], [9.156, 5.601, 22.622], [0.406, 8.363, 24.38], [5.654, 3.077, 22.422], [7.402, 3.116, 24.378], [7.405, 8.366, 24.383], [3.907, 0.677, 24.432], [3.85, 7.884, 17.089], [0.418, 6.85, 20.745], [7.316, 9.538, 20.823], [3.906, 4.488, 22.907], [0.406, 9.738, 22.91], [2.436, 9.58, 18.761], [4.946, 10.421, 16.329], [0.406, 3.115, 24.377], [7.405, 0.676, 24.437], [2.156, 3.078, 22.422], [5.606, 9.306, 18.86], [3.952, 9.406, 20.878], [3.906, 5.926, 24.435], [7.349, 1.811, 20.493], [9.155, 8.328, 22.426], [5.658, 0.352, 22.618], [0.293, 0.15, 18.954], [6.02, 4.21, 18.427], [5.654, 5.602, 22.619], [1.523, 1.324, 17.841], [7.405, 9.738, 22.912], [9.264, 4.348, 18.834], [2.157, 7.073, 24.006], [7.542, 5.534, 18.894], [3.663, 1.755, 19.802], [5.613, 2.961, 20.138], [9.155, 0.352, 22.623], [1.663, 7.015, 18.626], [5.656, 1.823, 24.006], [9.096, 1.339, 18.756], [9.155, 1.824, 24.007], [5.655, 7.073, 24.008], [7.404, 5.927, 24.432], [2.35, 10.012, 16.06], [5.449, 0.834, 14.351], [3.953, 4.093, 20.795], [0.406, 0.676, 24.433], [2.157, 1.825, 24.006], [7.23, 7.038, 20.254], [0.464, 9.417, 20.665], [2.267, 8.178, 20.248], [7.404, 4.489, 22.907], [0.358, 4.286, 20.82], [0.407, 4.489, 22.907], [5.747, 1.483, 18.56], [7.361, 4.33, 20.668], [7.178, 7.058, 17.481], [9.155, 8.004, 20.426], [2.158, 5.603, 22.616], [8.864, 8.315, 17.15], [3.902, 8.367, 24.378], [9.155, 3.078, 22.424], [2.214, 3.029, 20.277], [10.39, 0.957, 15.494], [2.372, 5.427, 14.966], [2.059, 8.411, 16.865], [7.402, 0.31, 14.544], [3.653, 6.392, 14.05], [6.082, 7.982, 14.952], [9.166, 10.411, 14.527], [3.458, 4.854, 16.26], [4.129, 7.044, 20.095], [4.534, 9.898, 13.176], [2.206, 4.217, 13.459], [1.227, 3.495, 15.783], [1.415, 6.928, 15.73], [1.759, 4.309, 18.768], [5.852, 2.398, 15.459], [3.052, 1.833, 14.413], [7.529, 9.764, 17.129], [5.665, 6.382, 13.98], [9.588, 0.209, 12.702], [8.992, 9.358, 19.024], [5.71, 8.596, 16.739], [5.478, 8.22, 20.408], [0.524, 1.756, 20.333], [1.698, 1.798, 15.968], [3.554, 2.274, 16.911], [10.76, 9.097, 17.444], [0.473, 5.562, 19.264]]}, "run_times": ["melt and quench of 2 cells with the learned potential PET-MAD, 64 runs (171 atoms): 4,089 to 6,558 s each on 4 vCPUs (AMD EPYC).", "r²SCAN relaxation, 128 runs (171 atoms): 105 to 1,025 s each on 16 vCPUs (AMD EPYC, Intel Xeon).", "HSE06 single point, 4 runs (171 atoms): 503 to 756 s each on 16 vCPUs (AMD EPYC)."]}